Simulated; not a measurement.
{"formula": "SrNi2Ga5", "space_group": "Immm", "property": "Bader charges", "method": {"name": "r²SCAN, with Bader's analysis of the density", "program": "our DFT code", "known_error": "In our tests on over 100 crystals, our DFT code's and VASP's mean charges of an element differed by 0.01 e in the median, and by about 0.3 e at most, in perchlorates, where our DFT code's match a calculation with all the electrons."}, "notes": ["Sites are numbered by element in the order of the structure's list, and are given only where an element's atoms differ by 0.05 e or more.", "A Bader charge is not an oxidation state: in a salt it's usually smaller, and in an alloy it also counts how the atoms share the space.", "Our own script averages the atoms' charges, and gives any maximum of the density on a bond between two like atoms of a non-metal or metalloid to those atoms.", "Electrons between the atoms, as in an electride, count as an atom's unless the density has a maximum there."], "values": {"mean_charges_e": {"Sr": 1.37, "Ni": -0.69, "Ga": 0.0}, "charges_of_unlike_sites_e": {"Ga1": 0.08, "Ga2": -0.02}, "mean_basin_volumes_Å3": {"Sr": 18.6, "Ni": 15.6, "Ga": 17.5}}, "structure": {"cell": {"a": 4.004, "b": 6.945, "c": 9.871}, "sites": [["Sr", "2a", 0, 0, 0], ["Ni", "4j", 0.5, 0, 0.2699], ["Ga", "2d", 0.5, 0, 0.5], ["Ga", "8l", 0, 0.1918, 0.3387]], "relaxed_in": "r²SCAN", "starting_structure": "a calculated one, made by putting other elements into a structure from the Materials Project or the Crystallography Open Database and relaxing it with the learned potential PET-OMat"}, "ground_state": {"method": "r²SCAN", "program": "our DFT code", "energy_above_hull_meV_per_atom": 29, "magnetic_order": "none"}, "run_times": {"this_property": ["Our DFT code, r²SCAN single point with Bader charges (8 atoms, 640 k-points): 38 s on 4 vCPUs (AMD EPYC)."]}}